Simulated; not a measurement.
{"formula": "ScRu", "space_group": "Pm-3m", "property": "relaxed structure and ground state", "method": {"name": "r²SCANh", "program": "dft", "in_general": "The crystal is relaxed with density functional theory in a plane-wave PAW code, using r²SCANh, a hybrid of r²SCAN with a tenth of exact exchange, with spin. DFT starts from a learned potential's guess (PET-MAD or PET-OMat) where that lies near the starting structure, and from the starting structure too where the guess goes far. A few collinear magnetic orders are tried wherever a moment survives, and the relaxation keeps the starting symmetry unless such an order lowers it. All this is at 0 K, for perfectly ordered crystals, without zero-point energy, spin–orbit coupling, a Hubbard U or long-range dispersion forces. Here r²SCAN relaxes each crystal first and searches its magnetic orders. r²SCANh then relaxes it again on a coarser k-mesh, and its energy is corrected to the usual mesh by the change that r²SCAN shows between the two. That leaves an error of about 2 meV per atom in an insulator, and up to 20 in a metal. Where both functionals give a crystal no moments and a gap of over 0.15 eV, and r²SCAN shows that the coarser mesh displaces its structure, that is corrected in the same way."}, "notes": ["r²SCANh began from r²SCAN's result, and ran on a coarser k-mesh. Its energy is corrected to the usual mesh by the change that r²SCAN shows between the two, which in a metal leaves it uncertain by 5 to 20 meV per atom."], "structure": {"cell": {"a": 3.187}, "sites": [["Sc", "1a", 0, 0, 0], ["Ru", "1b", 0.5, 0.5, 0.5]], "relaxed_in": "r²SCANh", "starting_structure": "a measured one from the Crystallography Open Database", "before_relaxation": {"space_group": "Pm-3m", "cell": {"a": 3.203}, "sites": [["Sc", "1a", 0, 0, 0], ["Ru", "1b", 0.5, 0.5, 0.5]]}}, "values": {"volume_Å3_per_atom": 16.19, "density_g_per_cm3": 7.49, "formation_energy_eV_per_atom": -0.628, "band_gap_eV": 0.0, "magnetic_order": "none"}, "measured": ["Measured at an unlisted temperature: a = 3.203 Å (Transactions of the Metallurgical Society of AIME 224, 1082, 1962; COD 1523180). The relaxed volume is 1.5% smaller."], "notes_on_the_results": {"notes": ["Relaxed ScRu: space group Pm-3m, 2 atoms in the primitive cell, 16.19 Å³ per atom, 7.49 g/cm³", "Neighbours: Sc has 8 Ru at 2.76 Å and 6 Sc at 3.19 Å. Ru has 8 Sc at 2.76 Å and 6 Ru at 3.19 Å.", "Formation energy: −0.628 eV per atom, from hcp Sc (space group P6_3/mmc, ferromagnetic in the lowest state that our search found in r²SCANh, unlike the real metal; the moments lower it by about 75 meV per atom) and hcp Ru (space group P6_3/mmc).", "Magnetism: no moments. No lower state with moments came from a search in r²SCAN, or from a start with high spins in r²SCANh.", "r²SCAN had relaxed the crystal to 16.28 Å³ per atom.", "Band gap (r²SCANh): none, so it is a metal."]}, "run_times": {"this_calculation": ["r²SCAN single point, 11 runs: from 1 s (2 atoms, 1,372 k-points) to 30 s (4 atoms, 1,024 k-points, spin-polarised, light settings) on 4 vCPUs, summing to 85 s.", "r²SCAN relaxation, 2 runs (2 atoms, 4 steps): 7 s (2,916 k-points) and 19 s (6,912 k-points) on 4 vCPUs (Intel Xeon).", "r²SCANh single point, 3 runs (2 atoms, 1,372 k-points): from 22 s to 58 s (spin-polarised) on 16 vCPUs, summing to 2.0 min.", "r²SCANh relaxation (2 atoms, 1,372 k-points, 4 steps): 77 s on 16 vCPUs (AMD EPYC).", "Together these used 60 vCPU-minutes."]}}